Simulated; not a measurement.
{"formula": "Ba2Ag2F7", "space_group": "C2/m", "property": "Bader charges", "method": {"name": "r²SCAN, with Bader's analysis of the density", "program": "our DFT code", "known_error": "In our tests on over 100 crystals, our DFT code's and VASP's mean charges of an element differed by 0.01 e in the median, and by about 0.3 e at most, in perchlorates, where our DFT code's match a calculation with all the electrons."}, "notes": ["Sites are numbered by element in the order of the structure's list, and are given only where an element's atoms differ by 0.05 e or more.", "A Bader charge is not an oxidation state: in a salt it's usually smaller, and in an alloy it also counts how the atoms share the space.", "Our own script averages the atoms' charges, and gives any maximum of the density on a bond between two like atoms of a non-metal or metalloid to those atoms.", "The remaining notes are on the crystal's structure and ground state.", "r²SCAN can choose the wrong magnetic order, or give one to a crystal that really has none."], "caution": "The crystal's structure or ground state is in some doubt; see the notes after the results.", "values": {"mean_charges_e": {"Ag": 1.01, "Ba": 1.71, "F": -0.78}, "charges_of_unlike_sites_e": {"F1": -0.72, "F2": -0.79, "F3": -0.78}, "mean_basin_volumes_Å3": {"Ag": 17.7, "Ba": 24.5, "F": 14.8}}, "structure": {"cell": {"a": 8.123, "b": 8.513, "c": 5.497, "beta": 97.59}, "sites": [["Ag", "4g", 0, 0.2642, 0], ["Ba", "4i", 0.2408, 0, 0.4201], ["F", "2a", 0, 0, 0], ["F", "4i", 0.4817, 0, 0.7593], ["F", "8j", 0.1722, 0.2224, 0.7292]], "relaxed_in": "r²SCAN", "starting_structure": "a calculated one from the Alexandria database"}, "ground_state": {"method": "r²SCAN", "program": "our DFT code", "energy_above_hull_meV_per_atom": 106, "magnetic_order": "ferromagnetic", "kind_of_order_is_decided_in_this_method": false}, "notes_on_the_results": {"notes": ["The remaining notes are on the crystal's structure and ground state.", "The magnetic order is undecided, since the lowest states are too close to rank with confidence.", "The gap depends on the order: in r²SCAN and on the same k-points, another state, with opposed spins and no net moment, has a gap that is 0.05 eV wider.", "Without a U, the gap in r²SCAN of a compound with moments on an open d shell can be several times too narrow."]}, "run_times": {"this_property": ["Our DFT code, r²SCAN single point with Bader charges (11 atoms, 256 k-points, spin-polarised): 23 s on 16 vCPUs (AMD EPYC)."]}}